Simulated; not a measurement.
{"series": "A molecule parts over two of the surface's atoms (the etchant: HF; the proton's relay: H₂O; the cation's halogens: F₄; the atoms to which its halves are drawn: a cation and O)", "what_changes": "the surface and its site", "about": "These values are gathered from the members' own records, and the series may have further members that aren't given here. A pair of members is compared in the methods that have both. The methods disagree on it if two put it in opposite orders, each by more than any stated margin, and it's otherwise too close to tell if one is within that margin. Signs are counted likewise. A percentage is null where the mean size is within the margin. Agreement between methods doesn't show that they're right.", "quantities": [{"quantity": "the reaction energy, in eV", "methods_and_checks": ["Plane-wave PAW DFT on slabs in VASP 6.6.1, with no zero-point terms. A learned potential proposed the structures, r²SCAN+rVV10 converged them, and any other method is a single point on those. This sort of step hasn't been checked against measurements. Where 17 saddles from the same search were set against experiments, mostly for small molecules on silicon and metals, r²SCAN+rVV10's energy from the gas was off by 0.38 eV on average (70% of their mean size), and too low in 16. These checks, and any counts of repeated searches, are from calculations in our DFT code, another code. The quickest 26 of 28 steps that were searched afresh in both codes had the same sort of outcome, though in one a search found only a part of the path. Their r²SCAN+rVV10 barriers and other energies differed by a mean 0.018 eV (under 2%), and by at most 0.05 eV but for two reaction energies (0.13 and 0.28 eV), whose searches probably found different products. The other 2 weren't compared. RPBE has no dispersion term, so can put a state that dispersion binds, as it does a large adsorbed molecule, far too high. The methods' agreement is therefore also counted without it."], "members": [{"member": "fluorinated bixbyite In₂O₃(111), with 10.1 F per nm²; site 1, In and O", "note": "Its own record lists a doubt. It's to the lowest product found. The path's own is -0.19 eV in r²SCAN+rVV10. The lowest product also has O89–In93 and In102–F118 formed, and In63–O89, O89–In102 and In107–F116 parted, which its energy includes. In the lowest product F130 lies 2.0 Å under In105, where it may not get directly from the gas. ", "r²SCAN+rVV10": -0.97, "HSE06-D3(BJ)": -0.7, "rev-vdW-DF2": -0.72, "RPBE": -0.2}, {"member": "fluorinated monoclinic ZrO₂(-111), with 18.0 F per nm²; site 2, Zr and O", "note": "Its own record lists a doubt. It's to the lowest product found, which is at another bond or site than the path. The path's own is +0.36 eV in r²SCAN+rVV10. The lowest product also has Zr106–F124 and Zr107–F125 parted, which its energy includes. In the lowest product F133 lies 1.5 Å under Zr103, where it may not get directly from the gas. In the lowest product H136 lies 2.0 Å under Zr103, where it may not get directly from the gas.", "r²SCAN+rVV10": 0.02, "HSE06-D3(BJ)": 0.19, "rev-vdW-DF2": 0.15, "RPBE": 0.77}], "agreement": {"margin": 0.03, "all methods but RPBE": {"on_each_member's_sign": {"agree": 1, "disagree": 0, "too_close_to_tell": 1}, "on_each_pair's_order": {"agree": 1, "disagree": 0}}, "all methods": {"on_each_member's_sign": {"agree": 1, "disagree": 0, "too_close_to_tell": 1}, "on_each_pair's_order": {"agree": 1, "disagree": 0}}, "HSE06-D3(BJ) against r²SCAN+rVV10": {"on_each_member's_sign": {"agree": 1, "disagree": 0, "too_close_to_tell": 1}, "on_each_pair's_order": {"agree": 1, "disagree": 0}, "mean_difference": 0.22, "mean_absolute_difference_as_percent_of_the_mean_size": 44.4, "mean_absolute_difference_in_changes_between_members_as_percent_of_their_mean_size": 10.1}, "rev-vdW-DF2 against r²SCAN+rVV10": {"on_each_member's_sign": {"agree": 1, "disagree": 0, "too_close_to_tell": 1}, "on_each_pair's_order": {"agree": 1, "disagree": 0}, "mean_difference": 0.19, "mean_absolute_difference_as_percent_of_the_mean_size": 38.4, "mean_absolute_difference_in_changes_between_members_as_percent_of_their_mean_size": 12.1}, "RPBE against r²SCAN+rVV10": {"on_each_member's_sign": {"agree": 1, "disagree": 0, "too_close_to_tell": 1}, "on_each_pair's_order": {"agree": 1, "disagree": 0}, "mean_difference": 0.76, "mean_absolute_difference_as_percent_of_the_mean_size": 153.5, "mean_absolute_difference_in_changes_between_members_as_percent_of_their_mean_size": 2.0}}}]}